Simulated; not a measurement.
{"formula": "Ba3ZrRu2O9", "space_group": "P6_3/mmc", "property": "magnetic ground state among collinear orders", "method": {"name": "r²SCAN", "program": "dft", "known_error": "On oxides and halides that come out as metals without a U in our tests, it told rightly whether a magnet has a net moment or is an antiferromagnet in 25 of 44, and gave moments to 32 of 38 that have no magnetic order. Its competing phases and elements may have used one too. Put on one zero, their energies agreed within 0.13 meV per atom in nine of ten, but about one magnetic run in fifty ended in another state."}, "notes": ["The moments are spins alone, and a site's is that within a sphere whose radius is about 0.4 of its atom's shortest bond. That holds only a third to three quarters of a 4d or 5d ion's spin.", "A label such as O1 counts that element's sites, in the structure's order.", "Without a U, r²SCAN can turn an insulating oxide or halide with moments into a metal.", "r²SCAN can give a metal moments that are too large, or that the real one lacks, and can choose the wrong order."], "caution": "Some of these results are doubtful; see the notes after them.", "structure": {"cell": {"a": 5.804, "c": 14.29}, "sites": [["Ba", "2b", 0, 0, 0.25], ["Ba", "4f", "1/3", "2/3", 0.0922], ["Zr", "2a", 0, 0, 0], ["Ru", "4f", "1/3", "2/3", 0.6637], ["O", "6h", 0.5105, 0.021, 0.25], ["O", "12k", 0.1704, 0.3408, 0.5833]], "relaxed_in": "r²SCAN", "starting_structure": "a measured one from the Crystallography Open Database"}, "values": {"magnetic_order": "ferromagnetic", "kind_of_order_is_decided_in_this_method": false, "net_moment_μB_per_formula_unit": 2.01, "magnetisation_T": 0.11, "site_moments_μB": {"Ru": 0.52, "O1": 0.11, "O2": 0.04}, "spin_polarisation_at_fermi_level_percent": -93, "list_of_orders": [{"order": "spins opposed in none of the Ru–Ru pairs at 2.47 Å and 1/3 at 5.75 Å", "energy_meV_per_magnetic_atom": -6.6}, {"order": "spins opposed in none of the Ru–Ru pairs at 2.47 Å and 2/3 at 5.75 Å", "energy_meV_per_magnetic_atom": -5.4}, {"order": "spins opposed in all of the Ru–Ru pairs at 2.47 Å and none at 5.75 Å (0.8 μB on Ru)", "energy_meV_per_magnetic_atom": -2.0}, {"order": "parallel spins", "energy_meV_per_magnetic_atom": 0}]}, "ground_state": {"method": "r²SCAN", "program": "dft", "energy_above_hull_meV_per_atom": 6}, "notes_on_the_results": {"notes": ["By their coarse meshes of k-points, the list's energies can be several meV off.", "The polarisation is averaged over about 0.1 eV, and is negative since it favours the minority spin.", "The magnetic order is undecided, since the lowest states are too close to rank with confidence. The values are for one of them.", "This is the lowest state found from 16 collinear starts. The list's distances and energies, per Ru, are from rougher runs with fewer k-points, on the structure relaxed from parallel spins. The differences below zero are too small for those runs to tell, and weren't followed up. The list leaves out further states, from +18.7 up.", "The Ru ions lie on a symmetry axis and, by a rough count from the net moment, may have their d level partly filled. Uniform strains that split it led to no clearly lower state, but no run started from a Jahn–Teller distortion that alternates from ion to ion. So r²SCAN could have missed a gap that needs such a distortion, or an order of the orbitals or charges.", "The majority spin has a gap of 0.27 eV, with the Fermi level within 0.05 eV of its upper edge.", "The ground state leaves out spin–orbit coupling, which is strong on Ru, and can change or remove the moments, and with them the order and any gap."]}}